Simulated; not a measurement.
{"formula": "VO(H2PO2)2·H2O", "space_group": "C2/c", "property": "refractive index and optical absorption", "method": {"name": "r²SCAN+U+rVV10 by independent particles, moved to HSE06's gap, without excitons, local fields, phonons or spin–orbit coupling", "program": "dft", "known_error": "We have no test on magnets, and in our tests on 54 other crystals with direct gaps over 1.2 eV, it missed the refractive index measured below the gap by 3% on average."}, "notes": ["In a magnet one shift for all transitions is crude, and those within an ion's own shell, which colour many such crystals, are missing. Local fields would lower the index and the absorption most for light polarised perpendicular to its chains.", "The onsets share the error of HSE06's gap. In our tests on seven magnetic oxides of Ti or V, HSE06's gap was 0.9 to 2.2 eV wider than the measured one.", "Coordinates of k are in the reciprocal axes of the conventional cell.", "The remaining notes are on the crystal's structure and ground state.", "r²SCAN+U+rVV10 can choose the wrong magnetic order, or give one to a crystal that really has none.", "A U can give moments to a compound with one d electron that really has none, as it does the metal SrVO₃, and VO₂, whose ions really pair."], "caution": "Some of these results are doubtful; see the notes after them.", "values": {"refractive_index_at_long_wavelengths": 1.7, "electronic_permittivity": 2.88, "refractive_index_at_589_nm": 1.72, "refractive_index_at_589_nm_by_polarisation": {"at 28° from c": 1.65, "at 60° from a": 1.7, "along b": 1.8}, "birefringence_at_long_wavelengths": 0.14, "birefringence_at_589_nm": 0.149, "abbe_number": 49, "onset_of_direct_absorption_at_1_per_μm_eV": 4.48, "onset_above_band_gap_eV": 0.19, "onset_of_direct_absorption_at_10_per_μm_eV": 6.61, "direct_absorption_at_589_nm_per_μm": 0, "efficiency_of_an_ideal_solar_cell_0.5_μm_thick_by_direct_absorption_percent": 0.0}, "structure": {"cell": {"a": 12.005, "b": 7.858, "c": 7.445, "beta": 122.11}, "sites": [["V", "4e", 0, 0.2421, 0.25], ["H", "8f", 0.0323, 0.1112, 0.8758], ["H", "8f", 0.1831, 0.3538, 0.8484], ["H", "8f", 0.2122, 0.491, 0.6134], ["P", "8f", 0.2312, 0.3339, 0.7142], ["O", "4e", 0, 0.4451, 0.25], ["O", "4e", 0, 0.9595, 0.25], ["O", "8f", 0.1226, 0.2074, 0.143], ["O", "8f", 0.1504, 0.1989, 0.5478]], "relaxed_in": "r²SCAN+U+rVV10 (U = 1 eV on V)", "starting_structure": "a calculated one from the Alexandria database"}, "ground_state": {"method": "r²SCAN+U+rVV10", "program": "dft", "energy_above_hull_meV_per_atom": 106, "magnetic_order": "ferromagnetic", "kind_of_order_is_decided_in_this_method": false}, "notes_on_the_results": {"notes": ["Every transition is moved up by 1.69 eV, which makes the least direct gap 4.29 eV, as in HSE06. That is also its band gap.", "The transition across r²SCAN+U+rVV10's least direct gap, at the zone-boundary point k = (1, 0, 0), is forbidden or nearly so: its Kane energy 2|p|²/m is under 0.01 eV. The first transition at that point whose mean Kane energy is 1 eV or more lies 2.46 eV higher.", "Some polarisation reaches 1 per μm at 4.46 eV, but from 4.53 to 5.96 eV none does, and only at 6.17 eV do they all. The first polarisation lies at 5° from c and the last nearly perpendicular to the bc plane, 88° apart. In between, the strongest absorption falls back to 0.00 per μm, at 4.89 eV.", "Up to 11 eV, the mean ε₂, smoothed by 0.1 eV, has peaks of 1.8 at 6.9 eV and 3.3 at 9.9 eV.", "A weaker band lies below the main absorption, and the onset at 1 per μm may be either's.", "The remaining notes are on the crystal's structure and ground state.", "The magnetic order is undecided, since the lowest states are too close to rank with confidence."]}, "run_times": {"this_property": ["HSE06 single point with band energies (30 atoms, 3×3×3 k-mesh, bands at 6 k-points, spin-polarised): 47 s on 16 vCPUs (Intel Xeon).", "r²SCAN+U+rVV10 single point with independent-particle optics (30 atoms, 192 k-points, 96-point k-mesh for the optics, 149 bands, k·p interpolation between the k-points, spin-polarised): 53 s on 16 vCPUs (Intel Xeon).", "r²SCAN+U+rVV10 single point with independent-particle optics (30 atoms, 192 k-points, 1 k-point for the optics, 53 empty bands, spin-polarised): 80 s on 16 vCPUs (Intel Xeon).", "Together these used 48 vCPU-minutes."]}}